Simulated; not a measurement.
{"formula": "TmSc3(BO3)4", "space_group": "P-1", "property": "band gap", "method": {"name": "HSE06, without phonons or spin–orbit coupling", "program": "our DFT code"}, "notes": ["Whether the gap is direct is left open, since the calculated cell is nearly 2 copies of a smaller one, whose bands it folds together.", "Real 4f levels can lie within the gap, and absorb light below it.", "The remaining notes are on the crystal's structure and ground state.", "Tm is calculated as trivalent, with its 4f electrons held in the core, so their moment and levels are left out. Its PAW file is pslibrary's, regenerated with an added f projector that was set by agreement with VASP.", "Tm's empty 4f level may really lie below the conduction band, and narrow the gap."], "caution": "The crystal's structure or ground state is in some doubt; see the notes after the results.", "values": {"band_gap_eV": 6.3, "gap_type": null, "least_direct_gap_eV": null}, "structure": {"cell": {"a": 4.799, "b": 5.871, "c": 7.595, "alpha": 104.92, "beta": 90.06, "gamma": 90.02}, "sites": [["Tm", "1a", 0, 0, 0], ["Sc", "1b", 0, 0, 0.5], ["Sc", "1e", 0.5, 0.5, 0], ["Sc", "1h", 0.5, 0.5, 0.5], ["B", "2i", 0.0019, 0.4951, 0.7473], ["B", "2i", 0.498, 0.9974, 0.2564], ["O", "2i", 0.144, 0.3538, 0.602], ["O", "2i", 0.1493, 0.6319, 0.892], ["O", "2i", 0.2119, 0.9979, 0.2598], ["O", "2i", 0.2859, 0.4968, 0.2506], ["O", "2i", 0.3523, 0.8541, 0.6059], ["O", "2i", 0.3672, 0.149, 0.8895]], "relaxed_in": "r²SCAN", "starting_structure": "a guess, made by putting other elements into another crystal's structure, and relaxing or resizing it with learned potentials"}, "ground_state": {"method": "r²SCAN", "program": "our DFT code", "energy_above_hull_meV_per_atom": 10, "band_gap_eV": 4.82, "magnetic_order_without_4f_moments": "none"}, "notes_on_the_results": {"notes": ["The remaining notes are on the crystal's structure and ground state.", "Learned potentials relaxed some other structures of this formula and put them higher, and DFT didn't calculate them, so one may still be lower."], "on_the_method": {"known_error": "In our tests on 19 crystals other than halides to which it gave over 6 eV, HSE06 missed the measured gap, mostly an edge of absorption, by 0.65 eV on average, and was usually too narrow."}}, "run_times": {"this_property": ["Our DFT code, HSE06 single point with band energies (20 atoms, 36 k-points, bands at 8 k-points): 2.1 min on 16 vCPUs (Intel Xeon)."]}}